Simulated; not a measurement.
{"formula": "ScPt2Zn4", "space_group": "P4_2/mnm", "property": "optical response and colour of a metal", "method": {"name": "r²SCAN", "program": "dft", "known_error": "In our tests on 21 metals, its reflectance near 633 nm missed the measured one by 4 percentage points in the median, but by 19 to 28 in copper, TiN and AuAl₂, and in an earlier test by 38 in VN."}, "notes": ["The spectrum is that of independent particles, without local fields or spin–orbit coupling. The free electrons' damping isn't calculated, but taken as 0.1 eV. The transitions between bands are smeared by 0.1 eV, and their lifetimes, which would smooth peaks and dips, are left out.", "A reflectance is a flat surface's at normal incidence, and the colour is that of its mirror reflection in daylight. They and ε are means over polarisations. The film is free-standing and has that mean ε, and the sunlight is AM1.5G. The sphere is far smaller than the wavelength, and a value for a range is a mean over photon energy.", "The lowest plasmon is taken as the first energy at which ε₁ rises through zero with an ε₂ under 2, or under 5 if that zero is sharp. The strongest peak of energy loss can lie far higher. Over 8 eV ε₁ often grazes zero, so the plasmon can be many eV wide, and another zero could have counted. Its energy hasn't been tested against measurement."], "values": {"unscreened_plasma_energy_of_free_electrons_eV": 5.02, "least_unscreened_plasma_energy_over_polarisations_eV": 4.52, "polarisation_of_plasmon_and_onset": "along c", "lowest_plasmon_eV": 12.36, "interband_onset_eV": null, "reflectance_percent": {"450 nm": 53, "550 nm": 53, "633 nm": 61, "650 nm": 62}, "permittivity_at_633_nm": {"ε1": -6.7, "ε2": 17}, "interband_ε2": {"0.5 eV": 70, "0.75 eV": 52, "1 eV": 38, "1.25 eV": 28, "1.5 eV": 23, "2 eV": 16, "3 eV": 13, "5 eV": 6.3}, "plasmonic_quality_−ε1/ε2_at_633_nm": 0.39, "colour_CIELAB": {"L*": 79, "a*": 4, "b*": 2, "C*": 4}, "sunlight_absorbed_by_an_opaque_piece_percent": 37, "daylight_through_a_10_nm_film_percent": 28, "width_of_hyperbolic_range_eV": 0.0, "absorption_of_a_small_sphere_in_water_um2_per_um3": {"400 to 700 nm": 18, "700 to 1350 nm": 4.8}, "mean_interband_ε2_from_800_to_2500_nm": 40}, "structure": {"cell": {"a": 7.174, "c": 4.33}, "sites": [["Sc", "2a", 0, 0, 0], ["Pt", "4f", 0.281, 0.281, 0], ["Zn", "8i", 0.1398, 0.607, 0]], "relaxed_in": "r²SCAN", "starting_structure": "a calculated one from the Alexandria database"}, "ground_state": {"method": "r²SCAN", "program": "dft", "energy_above_hull_meV_per_atom": 65, "magnetic_order": "none"}, "notes_on_the_results": {"notes": ["The free electrons' plasma energy is 5.02 eV (4.5 across c and 5.9 along c). The plasmon is given for light polarised along c, where the crystal conducts best. With the transitions between bands, the lowest plasmon lies at 12.36 eV, where that polarisation's ε₁ rises through zero and ε₂, with the free electrons' part, is 1.2.", "For light polarised along c, the ε₂ of the transitions between bands is already over 1 at 0.3 eV, the lowest energy that is looked at, so no onset is given. A clear window, in which it stays under 1 just above the plasmon, is looked for only where the plasmon lies under 5 eV.", "At 633 nm, depending on the polarisation, it reflects 58% across c and 67% along c, a contrast of 9 points.", "The absorption of a small sphere of it in water has no strong, clear peak between 0.5 and 5 eV, but rises to 85 μm² per μm³ by 5 eV. The sphere's plasmon needs ε₁ near −3.5 and a small ε₂."]}, "run_times": {"this_property": ["r²SCAN single point with independent-particle optics (14 atoms, 252 k-points, 63-point k-mesh for the optics, 195 bands, k·p interpolation between the k-points): 2.9 min on 4 vCPUs (Intel Xeon)."]}}